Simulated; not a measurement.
{"formula": "Ca2PdAu6", "space_group": "P-3m1", "property": "plasma frequency and Fermi velocity", "method": {"name": "r²SCAN", "program": "The DFT code and BoltzTraP2 26.3.1", "known_error": "In our tests on 28 metals, its plasma frequencies missed the measured ones by 13% in the median and were mostly too high, most of all in the magnets Fe and FeSn, at 1.7 and 2.6 times the measured."}, "notes": ["BoltzTraP2 interpolated the bands from 366 irreducible k-points. The sums over the Fermi surface are at 300 K, without spin–orbit coupling. The plasma frequency is Drude's, unscreened. All electrons are taken to have one mean free path λ, which isn't calculated. Correlations that make electrons heavier are left out."], "values": {"plasma_frequency_eV": 4.34, "rms_fermi_velocity_1e5_m_per_s": 7.22, "resistivity_times_mean_free_path_1e-16_ohm_m2": 20.5, "lowest_plasma_frequency_eV": 4.28, "highest_plasma_frequency_eV": 4.38, "resistivity_times_mean_free_path_along_best_axis_1e-16_ohm_m2": 18.8, "resistivity_times_mean_free_path_along_worst_axis_1e-16_ohm_m2": 21.4}, "structure": {"cell": {"a": 5.639, "c": 6.638}, "sites": [["Ca", "2d", "1/3", "2/3", 0.1229], ["Pd", "1a", 0, 0, 0], ["Au", "6i", 0.1712, 0.8288, 0.6782]], "relaxed_in": "r²SCAN", "starting_structure": "a calculated one from the Alexandria database"}, "ground_state": {"method": "r²SCAN", "program": "dft", "energy_above_hull_meV_per_atom": 29, "magnetic_order": "none"}, "notes_on_the_results": {"notes": ["The plasma frequency is 4.38 eV in the ab plane and 4.28 along c, with a root mean square of 4.34. On their own k-mesh, these sums have 0.28 states per eV and atom at the Fermi level.", "The resistivity times λ is 21.4 × 10⁻¹⁶ Ω m² in the ab plane and 18.8 along c, with a harmonic mean of 20.5."]}, "run_times": {"this_property": ["r²SCAN single point with band energies (9 atoms, 288 k-points, bands at 55 k-points): 18 s on 4 vCPUs (AMD EPYC).", "r²SCAN single point with band energies, 4 runs (9 atoms, 288 k-points): from 11 s (bands at 131 k-points) to 23 s (bands at 320 k-points) on 16 vCPUs (AMD EPYC), summing to 70 s.", "BoltzTraP2, band interpolation and Boltzmann transport, 3 runs (9 atoms, 5 bands): from 10 s (55 irreducible k-points) to 12 s (131 irreducible k-points) on 4 vCPUs (AMD EPYC), summing to 32 s.", "Together these used 22 vCPU-minutes."]}}